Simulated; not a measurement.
{"formula": "YF3", "space_group": "Cmcm", "property": "spin–orbit splittings at the band edges", "method": {"name": "r²SCAN with spin–orbit coupling", "program": "dft", "known_error": "In our tests on 11 semiconductors with no atom heavier than tellurium, r²SCAN's split-off energies were typically 5% under the measured ones (in Carrier and Wei, arXiv:cond-mat/0403409), while its gaps are usually too narrow, and its spin splittings have had only one test against measurement (Sakano et al., arXiv:1205.3005)."}, "notes": ["The bands, and so the gap, were made self-consistent with spin–orbit coupling, with no atom moved.", "The crystal has an inversion, which with time reversal keeps every level twofold, so no band's spins are split.", "Coordinates of k are in the reciprocal axes of the conventional cell.", "The remaining notes are on the crystal's structure and ground state.", "The gap of a halide in r²SCAN is typically 25 to 35% too narrow, by our tests."], "values": {"r²SCAN_gap_without_the_coupling_eV": 8.36, "r²SCAN_gap_with_the_coupling_eV": 8.36, "valence_top_at": "Γ", "conduction_bottom_at": "zone-boundary point k = (0, 1, 0)", "valence_spin_splitting_meV": 0, "valence_spin_splitting_coefficient_α_eV_Å": 0, "conduction_spin_splitting_meV": 0, "conduction_spin_splitting_coefficient_α_eV_Å": 0}, "structure": {"cell": {"a": 3.588, "b": 7.747, "c": 6.886}, "sites": [["Y", "4c", 0, 0.2511, 0.25], ["F", "4c", 0, 0.5506, 0.25], ["F", "8f", 0, 0.1565, 0.5663]], "relaxed_in": "r²SCAN", "starting_structure": "a calculated one from the Open Quantum Materials Database"}, "ground_state": {"method": "r²SCAN", "program": "dft", "energy_above_hull_meV_per_atom": 27, "magnetic_order": "none"}, "notes_on_the_results": {"notes": ["Without the coupling, neither edge is a threefold level that lies clear of the other bands, so no split-off energy is given.", "The remaining notes are on the crystal's structure and ground state.", "The crystal lies 27 meV per atom above another structure of this formula, a measured one (COD 4124705) in space group Pnma."]}, "run_times": {"this_property": ["r²SCAN+SOC single point with band energies (8 atoms, 120 k-points, with a search for the band edges over many further k-points): 9 s on 16 vCPUs (AMD EPYC)."]}}